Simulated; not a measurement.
{"formula": "Ti2CrRh", "space_group": "P4/mmm", "property": "phonon-limited electrical resistivity", "method": {"name": "An attempt at harmonic phonons and their coupling to the electrons by linear response in r²SCAN, without spin–orbit coupling, and then at the Boltzmann equation, whose result our own script scales to the converged plasma energy", "program": "dft", "known_error": "In our tests it gave 0.35 to 1.6 times the measured resistivities of 37 compounds, and typically 0.85 times."}, "notes": ["Its metals are perfectly ordered here, and a real alloy of them may not be. The resistivity is the ordered model's. Scattering by disorder is left out, and can far outweigh the phonons', so the disordered alloy's may be many times higher.", "The remaining notes are on the crystal's structure and ground state.", "r²SCAN puts the magnetic metals Cr, Fe and Co too low in energy beside many of their compounds, so one that has been made can seem unstable, most of all where that element is among its competing phases.", "r²SCAN can give a metal moments that are too large, or that the real one lacks, and can choose the wrong order."], "caution": "Some of these results are doubtful; see the notes after them.", "structure": {"cell": {"a": 3.041, "c": 6.212}, "sites": [["Ti", "2g", 0, 0, 0.2431], ["Cr", "1c", 0.5, 0.5, 0], ["Rh", "1d", 0.5, 0.5, 0.5]], "relaxed_in": "r²SCAN", "starting_structure": "a calculated one from the Open Quantum Materials Database"}, "values": {"resistivity_300K_microohm_cm": null}, "ground_state": {"method": "r²SCAN", "program": "dft", "energy_above_hull_meV_per_atom": 30, "magnetic_order": "ferromagnetic", "kind_of_order_is_decided_in_this_method": false}, "notes_on_the_results": {"notes": ["No value is given. The ground state has moments, which a run in PBEsol didn't keep, and this calculation is of the crystal without them.", "The run's numbers follow all the same. They may be far off.", "The DFT code relaxed the crystal again in r²SCAN, where its volume is 1.8% smaller. Linear response gave its harmonic phonons and their coupling to the electrons, on a mesh that stands for a supercell 12 Å wide. The electrons' smearing of 0.4 eV, with which the phonons were calculated, can hide a weak charge-density wave. For the sums over the Fermi surface, the phonons and their coupling were interpolated onto a much denser mesh.", "By the Boltzmann equation, phonons give a perfect crystal 16.8 μΩ cm at 300 K, as the inverse of its mean conductivity. It is 15.6 in the plane of a and b, and 20.0 along c.", "Carriers, in r²SCAN: a plasma energy of 4.72 eV, 0.74 states per eV per atom at the Fermi level, and a root mean square speed of 0.40 × 10⁶ m/s. The plasma energy is a root mean square over directions. It is 4.93 in the plane of a and b, and 4.27 along c.", "Scattering: λ = 0.38, and λ_tr = 0.35 with each collision counted by how much it turns the current. Half of λ_tr comes from phonons under 27.1 meV. The lifetime, by Drude's formula, is 13.0 fs.", "In μΩ cm, the resistivity is 1207 λ_tr over the square of the plasma energy in eV, times 0.91 for how fully 300 K excites the phonons, and times 0.98 for the rest: the current favours the states that scatter least, and the bands change within kT of the Fermi level. With only the temperature and the phonons' excitation changed, as in Ziman's formula, it rises by 0.392% per K at 300 K, and falls to 1.62 μΩ cm at 77 K, where that formula errs high. Half of the resistivity at 77 K comes from phonons under 22.7 meV.", "The mean free path, weighted by the current, is 7.41 nm. A square wire 8 nm wide along a, the best of three directions at right angles, would have 29.0 μΩ cm, if its walls scatter every electron diffusely. Wires in other directions may differ: in our two tests on cubic metals, they gave up to 7% more in NiAl, and about twice as much in ReO₃.", "By Drude's formula, the resistivity is scaled from the plasma energy on the Fermi surface's mesh to the converged one. The mean free path isn't scaled, and its change with the mesh isn't given. With an eighth of the points on the mesh for the Fermi surface, the resistivity comes out 1% lower, and the wire's differs by 1%. The full mesh's density of states is within 3% of the converged one. The phonons' own mesh wasn't refined.", "The remaining notes are on the crystal's structure and ground state.", "Learned potentials relaxed some other structures of this formula and put them higher, and DFT didn't calculate them, so one may still be lower.", "The magnetic order is undecided, since the lowest states are too close to rank with confidence."]}, "run_times": {"this_property": ["r²SCAN single point (4 atoms, 144 k-points): 4 s on 4 vCPUs (AMD EPYC).", "r²SCAN relaxation (4 atoms, 648 k-points, 6 steps): 13 s on 4 vCPUs (Intel Xeon).", "r²SCAN relaxation (4 atoms, 3,584 k-points, 3 steps): 10 s on 16 vCPUs (Intel Xeon).", "r²SCAN DFPT electron–phonon coupling with its ground state, Boltzmann resistivity and Eliashberg equations (4 atoms, 864 k-points, 32-point q-mesh, 10,976-point fine k- and q-mesh): 7.4 min on 60 vCPUs (AMD EPYC).", "Together these used 7.4 vCPU-hours."]}}